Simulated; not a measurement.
{"formula": "K4La3YTe8", "space_group": "R-3m", "property": "electric field gradients and quadrupole couplings", "method": {"name": "r²SCAN+rVV10", "program": "dft", "known_error": "In our tests on 74 crystals, 83 quadrupole couplings of various elements lay typically 10% from the measured ones, and within 25% four times in five, though small ones can be far off."}, "notes": ["The gradients are for atoms at rest. Vzz is the tensor's principal value of largest size. A coupling is the size of eQVzz/h, for the isotope's tabulated quadrupole moment Q (Stone, IAEA, INDC(NDS)-0833, 2021). A site's number counts its element's sites in the structure's order.", "Spin–orbit coupling is left out, which can move the gradients at and beside Te. In our tests it moved some heavy elements' by next to nothing, and Bi's in Bi₂Se₃ by over half.", "The remaining notes are on the crystal's structure and ground state.", "The gap in r²SCAN+rVV10 is typically 20 to 30% too narrow, by our tests.", "With spin–orbit coupling a gap in r²SCAN+rVV10 is usually too narrow, so it needn't be nearer the real one than the gap without."], "structure": {"cell": {"a": 9.261, "c": 24.262}, "sites": [["K", "3a", 0, 0, 0], ["K", "9e", 0.5, 0, 0], ["La", "9d", 0.5, 0, 0.5], ["Y", "3b", 0, 0, 0.5], ["Te", "6c", 0, 0, 0.2408], ["Te", "18h", 0.1616, 0.8384, 0.5723]], "relaxed_in": "r²SCAN+rVV10", "starting_structure": "a calculated one from the Alexandria database"}, "values": {"sites": {"K1": {"Vzz_1e21_V_per_m2": -0.55, "asymmetry": 0.0, "isotope": "39K", "quadrupole_coupling_size_MHz": 0.797, "highest_NQR_line_MHz": 0.398}, "K2": {"Vzz_1e21_V_per_m2": -0.7, "asymmetry": 0.16, "isotope": "39K", "quadrupole_coupling_size_MHz": 1.02, "highest_NQR_line_MHz": 0.51}, "La": {"Vzz_1e21_V_per_m2": 1.95, "asymmetry": 0.22, "Vzz_axis": "at 75° to its shortest bond (to Te)", "isotope": "139La", "quadrupole_coupling_size_MHz": 9.71, "highest_NQR_line_MHz": 2.07}, "Y": {"Vzz_1e21_V_per_m2": 0.182, "asymmetry": 0.0}, "Te1": {"Vzz_1e21_V_per_m2": 1.23, "asymmetry": 0.0}, "Te2": {"Vzz_1e21_V_per_m2": 5.04, "asymmetry": 0.18}}}, "ground_state": {"method": "r²SCAN+rVV10", "program": "dft", "energy_above_hull_meV_per_atom": 5, "magnetic_order": "none"}, "run_times": {"this_property": ["r²SCAN+rVV10 single point with electric field gradients (16 atoms, 4×4×4 k-mesh): 50 s on 4 vCPUs (Intel Xeon)."]}}